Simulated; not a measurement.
{"formula": "Fe8Si", "space_group": "I4/mmm", "property": "orbital make-up of the electronic states", "method": {"name": "r²SCAN, with Löwdin's projections of the states", "program": "our DFT code", "known_error": "In our tests on 61 crystals, our DFT code and VASP agreed within 0.05 eV on a centre and 1 point on a share nine times in ten, but another choice of orbitals often changes a share by 10 to 60% of itself, and typically moves a centre by 0.1 eV, or by 0.3 for an early metal's d and 0.7 for a metal's p."}, "notes": ["Our DFT code projects the states on free atoms' orbitals, made orthogonal by Löwdin's method, and our own script averages over energy, so counts and shares are approximate.", "A shell's centre is the mean energy of the middle 80% of its filled states, over all its element's atoms, and its marks are the means around their 10% and 90% points. Its count includes its share of the bonds, so a formally empty shell has one too.", "Energies are from the Fermi level, and states are counted down to −12 eV, or −17 for Si 3p. A shell may have gaps between its marks, so its centre is a mean and needn't be a level. Weight in a distant band can pull a mark far out, and the centre too.", "Densities of states are of both spins, and are converged to about 5%, except beside narrow peaks and in dips. Those at the Fermi level are averaged over about 0.1 eV, so beside a steep edge they take in its tail.", "The rest of the states lies in shells that aren't named, such as most elements' outer s, or in no orbital, as between the atoms. Most metals' empty p shells aren't projected on, so their neighbours' counts and shares take in part of that weight.", "The remaining notes are on the crystal's structure and ground state.", "r²SCAN puts the magnetic metals Cr, Fe and Co too low in energy beside many of their compounds, so one that has been made can seem unstable, most of all where that element is among its competing phases.", "r²SCAN can give a metal moments that are too large, or that the real one lacks, and can choose the wrong order."], "values": {"filled_shells": {"Fe 3d": {"electrons_per_atom": 6.8, "centre_eV": -2.61, "lower_mark_eV": -4.7, "upper_mark_eV": -0.8}, "Si 3p": {"electrons_per_atom": 3.3, "centre_eV": -4.73, "lower_mark_eV": -6.9, "upper_mark_eV": -1.6}}, "states_at_the_fermi_level_per_eV_per_atom": 0.58, "mean_states_per_eV_per_atom_in_ranges_from_the_fermi_level": {"−1.5 to 0 eV": 1.03, "−0.3 to 0 eV": 0.7, "0 to 0.3 eV": 0.53, "0 to 1.5 eV": 0.67}, "shares_at_the_fermi_level_percent": {"Fe 3d": 81, "Si 3p": 5, "the rest": 14}, "states_at_the_fermi_level_per_eV_per_atom_of_its_element": {"Fe 3d": 0.53, "Si 3p": 0.28}}, "structure": {"cell": {"a": 7.33, "c": 3.929}, "sites": [["Fe", "8h", 0.3365, 0.3365, 0], ["Fe", "8i", 0.3289, 0, 0], ["Si", "2a", 0, 0, 0]], "relaxed_in": "r²SCAN", "starting_structure": "a calculated one from the Alexandria database"}, "ground_state": {"method": "r²SCAN", "program": "our DFT code", "energy_above_hull_meV_per_atom": 80, "magnetic_order": "ferromagnetic"}, "notes_on_the_results": {"notes": ["Within 1.5 eV of the Fermi level the density of states, per eV and atom and averaged over about 0.1 eV, is highest (1.60) at the lower end of that range. Within 1.5 eV of the Fermi level it is lowest (0.48) at +0.60 eV.", "The remaining notes are on the crystal's structure and ground state.", "The crystal lies 80 meV per atom above another structure of this formula, one from our own calculations in space group C2/m."]}, "run_times": {"this_property": ["Our DFT code, r²SCAN single point with density of states (9 atoms, 10×10×10 k-mesh, 19×19×19 k-mesh for the density of states, spin-polarised): 61 s on 16 vCPUs (AMD EPYC)."]}}